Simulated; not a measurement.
{"formula": "BaSr2Ga2Si2", "space_group": "Immm", "property": "electric field gradients and quadrupole couplings", "method": {"name": "r²SCAN", "program": "dft", "known_error": "In our tests on 74 crystals, 83 quadrupole couplings of various elements lay typically 10% from the measured ones, and within 25% four times in five, though small ones can be far off."}, "notes": ["The gradients are for atoms at rest. Vzz is the tensor's principal value of largest size. A coupling is the size of eQVzz/h, for the isotope's tabulated quadrupole moment Q (Stone, IAEA, INDC(NDS)-0833, 2021)."], "caution": "Some of these results are doubtful; see the notes after them.", "structure": {"cell": {"a": 4.208, "b": 4.945, "c": 19.006}, "sites": [["Ba", "2a", 0, 0, 0], ["Sr", "4j", 0.5, 0, 0.1841], ["Ga", "4i", 0, 0, 0.4336], ["Si", "4j", 0.5, 0, 0.361]], "relaxed_in": "r²SCAN", "starting_structure": "a calculated one, made by putting other elements into a structure from the Materials Project or the Crystallography Open Database and relaxing it with the learned potential PET-OMat"}, "values": {"sites": {"Ba": {"Vzz_1e21_V_per_m2": 5.5, "asymmetry": 0.63, "isotope": "137Ba", "quadrupole_coupling_size_MHz": 31.4, "highest_NQR_line_MHz": 16.7}, "Sr": {"Vzz_1e21_V_per_m2": -0.11, "asymmetry": 0.95, "isotope": "87Sr", "quadrupole_coupling_size_MHz": 0.786, "highest_NQR_line_MHz": 0.121}, "Ga": {"Vzz_1e21_V_per_m2": 1.75, "asymmetry": 0.54, "Vzz_axis": "along b", "isotope": "69Ga", "quadrupole_coupling_size_MHz": 7.22, "highest_NQR_line_MHz": 3.78}, "Si": {"Vzz_1e21_V_per_m2": 1.8, "asymmetry": 0.63}}}, "ground_state": {"method": "r²SCAN", "program": "dft", "energy_above_hull_meV_per_atom": 5, "magnetic_order": "none"}, "notes_on_the_results": {"notes": ["By Löwdin's projections, Ga's p orbital along the axis of Vzz holds 0.81 electrons, and the two across it 0.72 each on average. These counts move charge from anions to cations, so they compare only between sites with like neighbours, and to about 0.03 electron. In our tests an imbalance of under 0.2 electron followed the gradient poorly.", "At Ba, Sr and Si, a coarser mesh of k-points may change the gradient by up to a quarter, or by 0.04 × 10²¹ V/m² where it is small.", "Where the asymmetry is near 1, Vzz's sign and axis say little."]}, "run_times": {"this_property": ["r²SCAN single point with electric field gradients, 2 runs (7 atoms): 9 s (1,125 k-points) and 14 s (2,160 k-points) on 16 vCPUs (AMD EPYC).", "r²SCAN single point (7 atoms, 480 k-points): 23 s on 4 vCPUs (AMD EPYC).", "Together these used 7.7 vCPU-minutes."]}}